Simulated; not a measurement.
{"formula": "Sc8CoPt2", "space_group": "C2/m", "property": "Bader charges", "method": {"name": "r²SCAN, with Bader's analysis of the density", "program": "our DFT code", "known_error": "In our tests on over 100 crystals, our DFT code's and VASP's mean charges of an element differed by 0.01 e in the median, and by about 0.3 e at most, in perchlorates, where our DFT code's match a calculation with all the electrons."}, "notes": ["Sites are numbered by element in the order of the structure's list, and are given only where an element's atoms differ by 0.05 e or more.", "A Bader charge is not an oxidation state: in a salt it's usually smaller, and in an alloy it also counts how the atoms share the space.", "Our own script averages the atoms' charges, and gives any maximum of the density on a bond between two like atoms of a non-metal or metalloid to those atoms.", "Electrons between the atoms, as in an electride, count as an atom's unless the density has a maximum there.", "The values leave out spin–orbit coupling.", "The remaining notes are on the crystal's structure and ground state.", "r²SCAN puts the magnetic metals Cr, Fe and Co too low in energy beside many of their compounds, so one that has been made can seem unstable, most of all where that element is among its competing phases.", "r²SCAN can give a metal moments that are too large, or that the real one lacks, and can choose the wrong order."], "structure": {"cell": {"a": 15.87, "b": 4.69, "c": 6.348, "beta": 109.28}, "sites": [["Sc", "4i", 0.0976, 0, 0.4406], ["Sc", "4i", 0.163, 0, 0.9561], ["Sc", "4i", 0.3015, 0, 0.7081], ["Sc", "4i", 0.4726, 0, 0.2087], ["Co", "2a", 0, 0, 0], ["Pt", "4i", 0.3181, 0, 0.3064]], "relaxed_in": "r²SCAN", "starting_structure": "a guess, made by putting other elements into another crystal's structure, and relaxing or resizing it with learned potentials"}, "values": {"mean_charges_e": {"Sc": 1.31, "Co": -3.51, "Pt": -3.5}, "charges_of_unlike_sites_e": {"Sc1": 1.22, "Sc2": 1.39, "Sc3": 1.35, "Sc4": 1.29}, "mean_basin_volumes_Å3": {"Sc": 13.4, "Co": 37.8, "Pt": 38.8}}, "ground_state": {"method": "r²SCAN", "program": "our DFT code", "energy_above_hull_meV_per_atom": 5, "magnetic_order": "ferrimagnetic"}, "run_times": {"this_property": ["Our DFT code, r²SCAN single point with Bader charges (11 atoms, 480 k-points, spin-polarised): 87 s on 16 vCPUs (AMD EPYC)."]}}